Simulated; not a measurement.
{"formula": "CsRb(IO3)2", "space_group": "Pm", "property": "band gap", "method": {"name": "HSE06, without phonons or spin–orbit coupling, but for the values that name the coupling", "program": "dft", "known_error": "In our tests on crystals other than halides to which it gave 4 to 6 eV, HSE06 missed 14 measured band gaps by 0.4 eV on average, nearly always too narrow, and 28 edges of absorption by as much, either way."}, "notes": ["The change that spin–orbit coupling makes to the gap is from HSE06 made self-consistent with it.", "Coordinates of k are in the reciprocal axes of the conventional cell."], "values": {"band_gap_eV": 4.06, "gap_type": "direct", "valence_top_at": "zone-boundary point k = (0.5, 0, 0)", "conduction_bottom_at": "zone-boundary point k = (0.5, 0, 0)", "least_direct_gap_eV": 4.06, "band_gap_with_spin_orbit_eV": 3.98, "least_direct_gap_with_spin_orbit_eV": 3.98}, "structure": {"cell": {"a": 4.601, "b": 6.536, "c": 6.546, "beta": 90.66}, "sites": [["Cs", "1a", 0, 0, 0], ["Rb", "1b", 0.01, 0.5, 0.4919], ["I", "1a", 0.4836, 0, 0.4845], ["I", "1b", 0.5243, 0.5, 0.9802], ["O", "1a", 0.0921, 0, 0.5153], ["O", "1b", 0.9154, 0.5, 0.0204], ["O", "2c", 0.4899, 0.2889, 0.8019], ["O", "2c", 0.518, 0.2143, 0.3098]], "relaxed_in": "r²SCAN", "starting_structure": "a calculated one from the Open Quantum Materials Database"}, "ground_state": {"method": "r²SCAN", "program": "dft", "energy_above_hull_meV_per_atom": 3, "band_gap_eV": 3.29, "band_gap_with_spin_orbit_eV": 3.21, "magnetic_order": "none"}, "run_times": {"this_property": ["HSE06 single point with band energies (10 atoms, 36 k-points, bands at 1 k-point): 23 s on 16 vCPUs (Intel Xeon).", "HSE06 single point (10 atoms, 24 k-points): 6 s on 16 vCPUs (AMD EPYC).", "HSE06+SOC single point (10 atoms, 24 k-points): 35 s on 16 vCPUs (AMD EPYC).", "Together these used 17 vCPU-minutes."]}}